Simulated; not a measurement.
{"formula": "Fr2NiO2", "space_group": "I4/mmm", "property": "altermagnetism and spin splitting", "method": {"name": "r²SCAN+U+rVV10 (U = 2.4 eV on Ni)", "program": "dft", "known_error": "Its classing of a given order agreed with a second analysis for all 137 antiferromagnets in our tests, so it is as sure as the calculated order and structure."}, "notes": ["In the calculated order, spins are opposed in half of the Ni–Ni pairs at 4.43 Å and in all at 6.27 Å. The real crystal's pattern can be another.", "The values leave out spin–orbit coupling.", "The remaining notes are on the crystal's structure and ground state.", "Nearly all the compounds of Fr from which the hull is built are copies of like elements' compounds, so a missing competing phase is likelier than usual.", "In our tests on oxides, the gap in r²SCAN with a U missed measured ones by 0.5 eV on average, and was about as often too wide as too narrow.", "r²SCAN+U+rVV10 can choose the wrong magnetic order, or give one to a crystal that really has none."], "structure": {"cell": {"a": 4.432, "c": 13.763}, "sites": [["Fr", "4e", 0, 0, 0.3482], ["Ni", "2a", 0, 0, 0], ["O", "4e", 0, 0, 0.123]], "relaxed_in": "r²SCAN+U+rVV10 (U = 2.4 eV on Ni)", "starting_structure": "a guess, made by putting other elements into another crystal's structure, with its cell estimated from like compounds, by learned potentials and a fit to DFT's volumes"}, "values": {"is_altermagnet": false, "largest_spin_moment_within_a_sphere_μB": 1.34}, "ground_state": {"method": "r²SCAN+U+rVV10", "program": "dft", "energy_above_hull_meV_per_atom": 0, "magnetic_order": "antiferromagnetic"}, "notes_on_the_results": {"notes": ["It isn't an altermagnet, since a translation takes one spin's atoms to the other's, which makes the two spins' bands the same at every k-point. None of the orders that were searched is one."]}}